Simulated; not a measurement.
{"formula": "Ni2P2Se3S3", "space_group": "P1", "property": "magnetic ground state among collinear orders", "method": {"name": "r²SCAN+rVV10", "program": "dft", "known_error": "On insulators without a U in our tests, it told rightly whether a magnet has a net moment or is an antiferromagnet in 124 of 135, missed measured ordered moments by 0.4 μB on average, and gave an order to 9 of 22 that really have none. Its competing phases and elements may have used any of our builds. Put on one zero, their energies agreed within 0.13 meV per atom in nine of ten, but about one magnetic run in fifty ended in another state."}, "notes": ["The moments are spins alone, and a site's is that within a sphere whose radius is about 0.4 of its atom's shortest bond.", "A label such as Ni1 counts that element's sites, in the structure's order.", "Without a U, the gap in r²SCAN+rVV10 of a compound with moments on an open d shell can be several times too narrow."], "caution": "Some of these results are doubtful; see the notes after them.", "values": {"magnetic_order": "antiferromagnetic", "kind_of_order_is_decided_in_this_method": true, "net_moment_μB_per_formula_unit": 0.0, "site_moments_μB": {"Ni1": [1.35, -1.35], "Ni2": [1.35, -1.35], "Se1": [0.08, -0.08], "Se2": [0.07, -0.07], "Se3": [0.07, -0.07], "S2": [0.07, -0.07]}, "list_of_orders": [{"order": "the ground state's order (spins opposed in all of the Ni1–Ni2 pairs at 3.42 Å, none at 3.45 Å, none at 3.49 Å and none of the Ni1–Ni1 pairs at 6.79 Å)", "energy_meV_per_magnetic_atom": -59}, {"order": "spins opposed in all of the Ni1–Ni2 pairs at 3.42 Å, none at 3.45 Å, none at 3.49 Å and all of the Ni1–Ni1 pairs at 6.79 Å", "energy_meV_per_magnetic_atom": -58}, {"order": "spins opposed in none of the Ni1–Ni2 pairs at 3.42 Å, none at 3.45 Å, all at 3.49 Å and none of the Ni1–Ni1 pairs at 6.79 Å", "energy_meV_per_magnetic_atom": -58}, {"order": "parallel spins", "energy_meV_per_magnetic_atom": 0}]}, "structure": {"cell": {"a": 5.939, "b": 5.971, "c": 6.772, "alpha": 81.47, "beta": 73.55, "gamma": 60.52}, "sites": [["Ni", "1a", 0, 0, 0], ["Ni", "1a", 0.3332, 0.3441, 0.0014], ["P", "1a", 0.6251, 0.6572, 0.1618], ["P", "1a", 0.7108, 0.6722, 0.827], ["Se", "1a", 0.0968, 0.3228, 0.7473], ["Se", "1a", 0.2447, 0.0108, 0.2477], ["Se", "1a", 0.7422, 0.0269, 0.7486], ["S", "1a", 0.3914, 0.6734, 0.7688], ["S", "1a", 0.5988, 0.3244, 0.2279], ["S", "1a", 0.9367, 0.664, 0.2277]], "relaxed_in": "r²SCAN+rVV10", "starting_structure": "a calculated one from the Alexandria database"}, "ground_state": {"method": "r²SCAN+rVV10", "program": "dft", "energy_above_hull_meV_per_atom": 5}, "notes_on_the_results": {"notes": ["By their coarse meshes of k-points, the list's energies can be several meV off.", "Spins are opposed in all of the Ni1–Ni2 pairs at 3.41 Å and in none at 3.45 Å. The spins form (010) layers 1.8 to 3.4 Å apart, two up and two down.", "This is the lowest state found from 22 collinear starts. The list's distances and energies, per Ni, are from rougher runs with fewer k-points, on the structure relaxed from parallel spins. With the two compared states relaxed and with the full k-points, this state lies 60 meV per Ni below parallel spins. The list leaves out further states, from −58 up."]}}